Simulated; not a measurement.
{"formula": "C4H12Br4CuN2", "space_group": "C2/c", "property": "magnetic ground state among collinear orders", "method": {"name": "r²SCAN+rVV10", "program": "dft", "known_error": "On insulators without a U in our tests, it told rightly whether a magnet has a net moment or is an antiferromagnet in 124 of 135, missed measured ordered moments by 0.4 μB on average, and gave an order to 9 of 22 that really have none. Its competing phases and elements may have used any of our builds. Put on one zero, their energies agreed within 0.13 meV per atom in nine of ten, but about one magnetic run in fifty ended in another state."}, "notes": ["The moments are spins alone, and a site's is that within a sphere whose radius is about 0.4 of its atom's shortest bond.", "A label such as Br1 counts that element's sites, in the structure's order.", "r²SCAN binds monovalent Cu in halides too weakly against divalent Cu and the metal, by 0.3 to 0.5 eV for each Cu atom in our tests against measurement. So it makes the real CuCl, CuBr and CuI unstable, and halides with less Cu too stable.", "Without a U, the gap in r²SCAN+rVV10 of a compound with moments on an open d shell can be several times too narrow."], "caution": "Some of these results are doubtful; see the notes after them.", "values": {"magnetic_order": "antiferromagnetic", "kind_of_order_is_decided_in_this_method": true, "net_moment_μB_per_formula_unit": 0.0, "site_moments_μB": {"Cu": [0.52, -0.52], "Br1": [0.08, -0.08], "Br2": [0.06, -0.06]}, "list_of_orders": [{"order": "spins opposed in all of the Cu–Cu pairs at 5.72 Å, none at 6.69 Å and half at 8.08 Å", "energy_meV_per_magnetic_atom": -3.8}, {"order": "the ground state's order (spins opposed in none of the Cu–Cu pairs at 5.72 Å, all at 6.69 Å and none at 8.08 Å)", "energy_meV_per_magnetic_atom": -3.7}, {"order": "spins opposed in none of the Cu–Cu pairs at 5.72 Å, all at 6.69 Å and all at 8.08 Å", "energy_meV_per_magnetic_atom": -3.6}, {"order": "spins opposed in none of the Cu–Cu pairs at 5.72 Å, half at 6.69 Å and none at 8.08 Å", "energy_meV_per_magnetic_atom": -1.9}, {"order": "parallel spins", "energy_meV_per_magnetic_atom": 0}]}, "structure": {"cell": {"a": 15.113, "b": 5.719, "c": 13.257, "beta": 94.15}, "sites": [["N", "8f", 0.3278, 0.1407, 0.0468], ["H", "8f", 0.1063, 0.2088, 0.0716], ["H", "8f", 0.1285, 0.4966, -0.0563], ["H", "8f", 0.1485, 0.2288, 0.9039], ["H", "8f", 0.2409, 0.0089, 0.151], ["H", "8f", 0.217, 0.0788, 0.5235], ["H", "8f", 0.1908, 0.5876, 0.61], ["Cu", "4e", 0, -0.0772, 0.25], ["C", "8f", 0.2374, 0.0671, 0.0727], ["C", "8f", 0.173, 0.268, 0.0589], ["Br", "8f", 0.0427, 0.2543, 0.6001], ["Br", "8f", 0.1341, 0.12, 0.313]], "relaxed_in": "r²SCAN+rVV10", "starting_structure": "a measured one from the Crystallography Open Database"}, "ground_state": {"method": "r²SCAN+rVV10", "program": "dft", "energy_above_hull_meV_per_atom": 109}, "notes_on_the_results": {"notes": ["By their coarse meshes of k-points, the list's energies can be several meV off.", "The crystal's relaxation moved far from the starting structure.", "Its volume ends 18% smaller and its cell's a ends 41% longer than in the measured structure from which it began. The calculation leaves out thermal and zero-point expansion.", "Spins are parallel out to 5.72 Å, and opposed in all of the Cu–Cu pairs at 6.69 Å and in none at 8.08 Å. The spins form alternating (001) layers, 6.6 Å apart.", "This is the lowest state found from 15 collinear starts. The list's distances and energies, per Cu, are from rougher runs with fewer k-points, on the structure relaxed from parallel spins. With the full k-points, and relaxed only where that promised a gain, this state lies 3.7 meV per Cu below parallel spins. Relaxing this order promised next to no gain, so its structure is the one to which the parallel start relaxed. The order that is lowest in the list has no final run to set against this one, so the pattern of the opposed spins is in doubt. The list leaves out further states, from −1.8 up."]}}